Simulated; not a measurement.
{"film": "amorphous In–Zn oxide (In:Zn = 1:1)", "defect": "two H in an oxygen vacancy", "series": "Pairs of H in oxygen vacancies in amorphous In–Zn oxide (In:Zn = 1:1), from site to site", "method": "Plane-wave PAW DFT in our DFT code, at the one k-point (¼, ¼, ¼) and at the film's own fixed lattice. r²SCAN found the structures, with the middle of a smooth cutoff at 330 eV in the searches and then at 540 eV. HSE06, DD-PBE0 and HISS are single points at those structures, at 510 eV. DD-PBE0 has 1/ε∞ = 0.248 of exact exchange, by the film's calculated ε∞, and HISS is a double range-separated hybrid. An even number of electrons was relaxed without spin, and then tested for a lower magnetic state in r²SCAN, but in the hybrids only at saddles with a narrow gap. \"HSE06, relaxed\" is no single point, but has each structure converged again in HSE06. At each charge DFT relaxed starting structures about the site, and for a full shell that stayed there a learned potential proposed more. The lowest form at the site was taken, which needn't be the lowest in the cell. Where hops were searched, it then settled, step by step, into any lower minimum that it reaches with its electrons kept, either over less than 0.2 eV or, if that minimum is no hop away, by a way no higher than its lowest hop. Values are for the settled form unless they say otherwise. At charge 0 only forms with both H on metals were searched, and others may lie lower. At +2, which was searched less widely, the pair is H₂, or one H on metal with a hydroxyl near it. A formation energy has the Fermi level at the conduction edge, counts O from ½O₂ and H from ½H₂ at rest, and has Kumagai and Oba's correction for a charge's images. A level (q/q′) is the Fermi level at which those charges tie. Levels are counted from the same method's conduction edge in the perfect cell, with its atoms at rest, so a negative one is in the gap and a positive one in the band. That edge is at Γ, from a 2×2×2 mesh. Electrons that spread over more than a quarter of the atoms are the band's, and give no value. Atoms' shares and charges, lengths and harmonic wavenumbers are r²SCAN's. A free energy adds the ideal gas and three modes for each atom that comes or goes, and no other change in the film's vibrations or edges. To see whether the glass itself had relaxed, each full shell's form was undone, with any missing O put back in the best of up to 25 holes. A form one hop away wasn't, and may include such a gain. It's the end of one of the lowest few hops, and others may end lower. In, Ga and Zn count as bonded to O within 2.65, 2.35 and 2.5 Å, and to H within 2.45, 2.2 and 2.25. A bond to O is broken or made if it passes that by 0.15 Å on both sides. Coordinates are in Å from the O, the vacant site, the H or the middle of two H.", "film's_making": "The film is modelled by 7 cubic, periodic and stoichiometric cells of 162 atoms, with no surface and no hydrogen of their own. A learned potential cooled each from a melt, at 10 K/ps from 1,900 to 700 K, at no pressure. 5 more of this film's cells were dropped for beginning to crystallise. r²SCAN relaxed the cells to zero pressure, though a cube keeps a shear stress of about 1 GPa, and aged them: it put a vacancy (neutral, and +2) or a proton at each O, or a hydride beside each metal atom, relaxed, undid that and relaxed again, and kept any form that was over 0.04 eV lower with no O–O or metal–metal bond. A wider search can still find lower ones. A sputtered or ALD film isn't made so, and its structure may differ.", "known_errors": "At 34 sites r²SCAN's search was repeated with twice the effort and another seed. Of their 60 forms, 49 kept their energy within 0.05 eV. Seven came out lower, by up to 0.4 eV (about 30% of r²SCAN's gap), and four higher, by up to 0.75. Forms in five compositions were relaxed again in cells eight times as large, in r²SCAN at the lower cutoff and with no new search. Some bare vacancies then gave their electrons to the band, and fell by 0.4 to 1.5 eV (30% of r²SCAN's gap or more), so the small cell can hold forms that a film wouldn't. They were all three neutral ones whose filled level lay within 0.3 eV of the conduction edge, three of 13 from there to 0.7, and seven of nine at +1 within 0.6, but none of 13 deeper forms. With electrons kept at the defect, 39 levels moved by 0.05 eV (root mean square; 4% of that gap), and 81 formation energies by 0.06, but 20 others, in which more than five atoms move over 0.5 Å, by 0.18 (15%). At the same structures, 16 r²SCAN levels differed in VASP by 0.04 eV, and 40 formation energies by 0.07 (root mean squares; 3 and 5% of the gap). From each method's conduction edge, 29 levels lay on average 0.57 eV higher in r²SCAN than in the RPA with G₀W₀'s edge, and 0.40 higher in HSE06 (19 and 14% of G₀W₀'s gap). DD-PBE0's and HISS's differed from the RPA's by 2 and 5% of it (root mean squares), though their gaps are 17% wider.", "lab_check": "We found no measured thermodynamic level or formation energy of this defect in an amorphous film, so those and their trends with composition are unchecked. HSE06's gap of amorphous InGaZnO₄ is 21% under measured ones, and DD-PBE0's and HISS's are 8 to 9% over.", "cell": {"atoms": "In36 Zn36 O90", "side_Å": 12.76, "film's_density_g/cm³": 6.32}, "site": "cell 4, site 126 (In4), an O that was chosen at random, apart from its cell's others", "that_O_in_the_perfect_film": {"its_metals_(and_how_many_O_each_has)": "In at 2.08 Å (6 O), In at 2.09 Å (6 O), In at 2.26 Å (6 O), In at 2.33 Å (6 O)", "Bader_charge_e": -1.3, "electron's_potential_energy_over_the_mean_at_O_eV": 0.43}, "cell's_gap_eV": {"r²SCAN": 0.91, "HSE06": 1.94, "DD-PBE0": 2.61, "HISS": 2.85, "HSE06, relaxed": 2.01}, "calculated_static_permittivity_in_the_correction": 14.6, "charges": [{"charge": "+2", "starting_structures": "31, of which 1 went to another place or bonding", "hydrogen_is": "one H on metal and a hydroxyl", "hydrogen": [{"nearest_O_Å": 2.566, "its_metals": "In at 1.96 Å (5 O), In at 2.01 Å (5 O), In at 2.39 Å (5 O)", "other_H_Å": 3.375, "Bader_charge_e": -0.5}, {"nearest_O_Å": 0.989, "next_O_Å": 1.71, "between_those_O_Å": 2.67, "nearest_O's_metals": "In at 2.14 Å (6 O), In at 2.19 Å (6 O), In at 2.39 Å (6 O)", "other_H_Å": 3.375, "Bader_charge_e": 0.62}], "from_the_chosen_site_Å": 1.43, "film's_change": {"furthest_move": "Zn by 0.69 Å", "move_over_0.5_Å": "1 Zn and 1 In", "bonds_broken": "1 In–O and 1 Zn–O", "bonds_made": "2 In–O and 1 Zn–O"}, "atoms_within_3.5_Å_xyz": "H -0.29 1.60 -0.45; H 0.29 -1.60 0.45; O 1.94 0.21 0.75; O 0.61 -1.99 -0.40; In 0.38 0.48 2.14; O -0.58 -1.37 1.91; O -0.41 -0.46 -2.47; In -1.78 1.16 -1.65; O -2.53 -0.69 -0.71; In 1.63 2.16 -0.30; In 1.70 -0.91 -1.96; O -1.73 1.07 2.02; In -2.64 -0.83 1.45; O 0.79 2.51 1.69; In -1.42 -2.28 -1.62; O 2.03 1.27 -2.24; In -1.29 2.96 1.24", "H's_wavenumbers_cm⁻¹": [3216, 1325, 1018, 886, 837, 626], "formation_energy_eV": {"r²SCAN": 1.25, "HSE06": 1.49, "DD-PBE0": 2.08, "HISS": 2.57, "HSE06, relaxed": 1.52}, "of_which_the_images'_correction_in_r²SCAN_eV": 0.36, "to_add_for_a_free_energy_eV": {"for its O, against 0.2 bar of O₂": {"100 °C": -0.39}, "for its H, against 0.05 bar of H₂": {"100 °C": 0.72}, "note": "Those two gases can't be in equilibrium together. In H₂, water sets a far lower potential for O, which wasn't calculated."}}, {"charge": "+1", "starting_structures": "2, of which 1 trapped their charge elsewhere in the film and 1 gave electrons to the conduction band", "no_form": "r²SCAN found none here, and the hybrids weren't tried."}, {"charge": "0", "starting_structures": "39, of which 2 went to another place or bonding", "hydrogen_is": "two H on metals", "hydrogen": [{"nearest_O_Å": 2.443, "its_metals": "In at 1.83 Å (4 O), In at 1.98 Å (5 O)", "other_H_Å": 2.465, "Bader_charge_e": -0.46}, {"nearest_O_Å": 2.541, "its_metals": "In at 1.90 Å (5 O), In at 2.04 Å (4 O), In at 2.27 Å (5 O)", "other_H_Å": 2.465, "Bader_charge_e": -0.51}], "from_the_chosen_site_Å": 0.89, "film's_change": {"furthest_move": "O by 1.44 Å", "move_over_0.5_Å": "2 O, 1 In and 1 Zn", "bonds_broken": "3 In–O and 1 Zn–O", "bonds_made": "2 In–O and 1 Zn–O"}, "atoms_within_3.5_Å_xyz": "H -0.79 -0.94 0.11; H 0.79 0.94 -0.11; In -0.75 0.26 -1.26; O -0.73 0.15 2.40; O -1.76 1.87 0.14; In -0.22 2.04 1.60; O 0.40 -1.51 -2.10; In 1.36 -0.52 2.44; In 2.64 1.28 0.07; In -1.66 -1.74 1.70; O -0.02 1.60 -2.65; O 1.82 1.57 2.13; O 1.74 -2.83 0.03; O 3.05 -0.59 1.23; In -0.22 -3.24 -0.90; O 0.25 -2.31 2.45; O -2.70 -0.19 -2.07", "H's_wavenumbers_cm⁻¹": [1631, 1402, 864, 811, 704, 551], "formation_energy_eV": {"r²SCAN": 4.43, "HSE06": 4.28, "DD-PBE0": 4.28, "HISS": 4.58, "HSE06, relaxed": 4.27}, "a_lower_form_one_hop_away": {"hop": "H moves among the metals", "barrier_in_r²SCAN_eV": 0.93, "formation_energy_eV": {"r²SCAN": 3.71, "HSE06": 3.59, "DD-PBE0": 3.59, "HISS": 3.76, "HSE06, relaxed": 3.58}}, "to_add_for_a_free_energy_eV": {"for its O, against 0.2 bar of O₂": {"100 °C": -0.39}, "for its H, against 0.05 bar of H₂": {"100 °C": 0.6}, "note": "Those two gases can't be in equilibrium together. In H₂, water sets a far lower potential for O, which wasn't calculated."}}], "level_(+2/0)_from_the_conduction_edge_eV": {"r²SCAN": 1.59, "HSE06": 1.39, "DD-PBE0": 1.1, "HISS": 1.0, "HSE06, relaxed": 1.37}, "that_level_with_the_lower_forms_one_hop_away_eV": {"r²SCAN": 1.23, "HSE06": 1.05, "DD-PBE0": 0.76, "HISS": 0.59, "HSE06, relaxed": 1.03}, "stable_charge_at_the_conduction_edge,_before_any_hop": {"r²SCAN": "+2", "HSE06": "+2", "DD-PBE0": "+2", "HISS": "+2", "HSE06, relaxed": "+2"}, "those_methods_agree_on_it": true, "formation_energy_of_this_site's_vacancy_with_no_H,_before_any_settling_elsewhere,_by_charge_eV": {"+2": {"r²SCAN": 2.25, "HSE06": 2.41, "DD-PBE0": 3.01, "HISS": 3.57}}, "energy_of_filling_it_from_H₂,_for_each_H,_with_electrons_at_the_conduction_edge_eV": {"from charge +2 to 0": {"r²SCAN": 1.09, "HSE06": 0.93, "DD-PBE0": 0.63, "HISS": 0.5}}, "notes": ["At charge 0, the film doesn't go back once the defect is undone, but in r²SCAN stays 0.87 eV over where it began."], "note_on_the_runs": "A run of rough relaxations has up to four, with the time of all and the steps of the longest.", "run_times": ["rough r²SCAN relaxations of a search, in our DFT code, 29 runs (162 to 163 atoms): 51 to 577 s each on 8 vCPUs (AMD EPYC).", "relaxations with a learned potential, and not DFT, 2 runs (163 atoms): 7 s each on one shared H100.", "r²SCAN relaxation and single point, in our DFT code, 3 runs (162 to 163 atoms): 195 to 222 s each on 8 vCPUs (AMD EPYC).", "single points in HSE06, DD-PBE0, HISS, with the search for lower states, in our DFT code, 3 runs (162 to 163 atoms): 45 to 49 s each on one H200.", "HSE06 relaxation and single point, in our DFT code, 3 runs (162 to 163 atoms): 28 to 29 s each on one H200.", "r²SCAN force constants by finite differences, in our DFT code, 3 runs (162 to 163 atoms): 260 to 597 s each on 8 vCPUs (AMD EPYC).", "the molecule O₂ in each method, in our DFT code (2 atoms): 44 s on one H200.", "the molecule H₂ in each method, in our DFT code (2 atoms): 56 s on one H200.", "rough r²SCAN relaxations of a search, in our DFT code (162 atoms): 11 s on one H200.", "r²SCAN relaxation and single point, in our DFT code (162 atoms): 17 s on one H200.", "single points in r²SCAN, HSE06, DD-PBE0, HISS, with the search for lower states, in our DFT code (162 atoms): 127 s on one H200.", "single points in HSE06, with the search for lower states, in our DFT code (162 atoms): 40 s on one H200."]}